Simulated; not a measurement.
{"formula": "Sc2AsP", "space_group": "P6_3/mmc", "property": "electric field gradients and quadrupole couplings", "method": {"name": "r²SCAN", "program": "dft", "known_error": "In our tests on 74 crystals, 83 quadrupole couplings of various elements lay typically 10% from the measured ones, and within 25% four times in five, though small ones can be far off."}, "notes": ["The gradients are for atoms at rest. Vzz is the tensor's principal value of largest size. A coupling is the size of eQVzz/h, for the isotope's tabulated quadrupole moment Q (Stone, IAEA, INDC(NDS)-0833, 2021)."], "caution": "Some of these results are doubtful; see the notes after them.", "values": {"sites": {"Sc": {"Vzz_1e21_V_per_m2": -1.11, "asymmetry": 0.0, "isotope": "45Sc", "quadrupole_coupling_size_MHz": 5.88, "highest_NQR_line_MHz": 1.26}, "As": {"Vzz_1e21_V_per_m2": -0.51, "asymmetry": 0.0, "Vzz_axis": "along c", "isotope": "75As", "quadrupole_coupling_size_MHz": 3.81, "highest_NQR_line_MHz": 1.91}, "P": {"Vzz_1e21_V_per_m2": 0.17, "asymmetry": 0.0}}}, "structure": {"cell": {"a": 3.804, "c": 12.723}, "sites": [["Sc", "4f", "1/3", "2/3", 0.6184], ["As", "2c", "1/3", "2/3", 0.25], ["P", "2a", 0, 0, 0]], "relaxed_in": "r²SCAN", "starting_structure": "a calculated one from the Alexandria database"}, "ground_state": {"method": "r²SCAN", "program": "dft", "energy_above_hull_meV_per_atom": 37, "magnetic_order": "none"}, "notes_on_the_results": {"notes": ["At As, a coarser mesh of k-points changes the gradient by 16%.", "By Löwdin's projections, As's p orbital along the axis of Vzz holds 1.39 electrons, and the two across it 1.36 each on average. These counts move charge from anions to cations, so they compare only between sites with like neighbours, and to about 0.03 electron. In our tests an imbalance of under 0.2 electron followed the gradient poorly.", "At Sc and P, a coarser mesh of k-points may change the gradient by up to a quarter, or by 0.04 × 10²¹ V/m² where it is small.", "The remaining notes are on the crystal's structure and ground state.", "Another structure of this formula, one from Alexandria in space group R-3m, lies 34 meV per atom below the crystal."]}, "run_times": {"this_property": ["r²SCAN single point with electric field gradients (8 atoms, 3,388 k-points): 18 s on 16 vCPUs (Intel Xeon).", "r²SCAN single point with electric field gradients (8 atoms, 1,445 k-points): 20 s on 4 vCPUs (Intel Xeon).", "r²SCAN single point (8 atoms, 676 k-points): 15 s on 4 vCPUs (Intel Xeon).", "Together these used 7.1 vCPU-minutes."]}}